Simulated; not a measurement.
{"fragment": "Rh(acac)(CO)", "formula": "RhC6H7O3", "abbreviations": {"acac": "acetylacetonate, C5H7O2"}, "face": "RhAl(110)", "about": "Part of a network of reactions for the thermal atomic layer deposition of RhAl on itself. The slab was cut from the crystal at rev-vdW-DF2's lattice (a = 2.990 Å), and is 6.4 Å thick, with its lowest 50% of atoms held and Al and Rh outermost. In rev-vdW-DF2 it had the lowest surface energy of 8 endings of 5 low-index faces that aren't polar, each in its smallest cell, at chemical potentials midway between those of the film's equilibria with its two neighbouring solids. In rev-vdW-DF2's tests of this slab with Cl, CO and an adatom, a finer k-mesh than the energies' moved an energy of adsorption by up to 0.04 eV (2.3%), a wider cell (where the site was the same) by 0.009 eV (0.5%), and more held layers by 0.06 eV (3.7%), where the percentages are of those energies' mean size.", "method": "Plane-wave PAW DFT. rev-vdW-DF2 made the structures and vibrations, from starts that learned potentials proposed, and r²SCAN+rVV10, optB88-vdW and RPBE are single points on those structures. optB88-vdW is close kin to rev-vdW-DF2, so their agreement shows little, and RPBE has no dispersion, so it binds large fragments too weakly. A star marks what is adsorbed. Each fragment is alone in its cell on a clean face, where a film that grows is crowded and rough. Energies are electronic, with no zero-point energy unless they say so. The slab is Al56Rh56, with its lowest 56 atoms held, in a cell of 1.77 nm² by 25 Å, with a dipole correction. Its k-mesh is 2×2 shifted for structures and 2×2 shifted for energies, which are extrapolated from a Gaussian smearing of 0.2 eV. Each energy had a search for lower electronic states. rev-vdW-DF2's also tested for a magnet, and the other methods have spin only where it found one. Free molecules and solids were relaxed in rev-vdW-DF2 too, in cells and meshes of their own, and each method has one cutoff for them and the slab. Atoms count as bonded within 1.22 times the sum of their covalent radii plus 0.1 Å, and hollows of different stacking aren't told apart. Wavenumbers are with the slab held still, so by the reduced mass the stretch of a bond to one of its atoms is too low, by up to about half where that atom is much the lighter.", "search": "The learned potential PET-MAD relaxed 112 starts, which were made by docking it at random sites. It then tried 96 changes to the lowest. Another learned potential relaxed 144 more starts. DFT relaxed 4 of the proposed structures.", "known_errors": ["Against 9 binding energies of H, O and small molecules on Ru, Rh and Ir, derived from measurements, the mean absolute error was 0.33 eV (29% of the mean size) in rev-vdW-DF2, 0.49 (43%) in r²SCAN+rVV10, 0.33 (29%) in optB88-vdW and 0.29 (25%) in RPBE. In rev-vdW-DF2, all of them were too strong. RPBE's error is mostly that of NH₃ and two alkanes, which it binds too weakly or not at all. In rev-vdW-DF2, 7 differences between them of over 0.2 eV (0.61 on average) were 25% off, and 100% had the right sign. So rev-vdW-DF2 missed our pass mark (0.2 eV and 25%, with differences under 50% off and 85% right in sign). Trends between faces are barely tested. No measured case had a halogen, a precursor or a large ligand, or was on Mo or a compound.", "In all 26 whole reactions that were checked against tabulated enthalpies (of metal halides, carbonyls and RuO₄), all four methods put the way from the gaseous precursor to the film too far uphill, by a mean 1.6 to 1.9 eV a molecule (47% to 57% of the mean size). Their spread doesn't show this error, and how it's shared among the steps is unknown.", "A random 75 early fragments were searched again, about three times as hard and from another seed. In rev-vdW-DF2 that found a state over 0.1 eV lower (3% of a mean formation energy) in 6 of them, by at most 0.8 eV. The larger ones among them had had about 50 to 65 starts on PET-MAD, where later ones have 112."], "first_starts_that_became_something_else_on_PET-MAD": {"Rh(CO)* + acac*": 3}, "formation_energy_eV": {"reaction": "Rh(solid) + 6 CH4(g) + 3 H2O(g) → Rh(acac)(CO)* + 11.5 H2(g)", "rev-vdW-DF2": 5.46, "r²SCAN+rVV10": 6.07, "optB88-vdW": 5.14, "RPBE": 7.84, "range": "2.70 eV, 44% of their mean size (0.93 eV without RPBE)", "signs": "agree"}, "in_rev-vdW-DF2": {"bonded": "Rh to 2 Al and 2 Rh; C to 1 Rh (×2); O to 1 Al", "bonds_to_the_slab_Å": {"Rh1–Al(s)": [2.38, 2.45], "Rh1–Rh(s)": [2.75, 3.0], "C8–Rh(s)": [2.32], "O15–Al(s)": [1.89], "C16–Rh(s)": [2.0]}, "own_bonds_Å": {"C2–C6": 1.5, "Rh1–O7": 2.08, "C6–O7": 1.27, "C6–C8": 1.45, "C8–C10": 1.44, "C10–C11": 1.5, "C10–O15": 1.28, "Rh1–C16": 1.98, "C16–O17": 1.18}, "bader_charge_e": -1.54, "bader_charges_e": {"Rh1": -0.52, "C2": -0.0, "C6": 0.79, "O7": -1.1, "C8": -0.16, "C10": 0.76, "C11": 0.01, "O15": -1.3, "C16": 0.79, "O17": -1.1}, "work_function_eV": {"clean": 5.02, "with_it": 4.54}, "d_band_centre_of_the_bonded_atoms_when_clean_eV": -1.62, "largest_move_of_a_slab_atom_Å": 0.15, "poses_and_their_eV_above_it_on_the_structures_mesh": [["Rh to 2 Al and 2 Rh; C to 1 Rh (×2); O to 1 Al", 0.0], ["Rh to 2 Al and 2 Rh; O to 1 Al; O to 1 Al and 1 Rh; C to 1 Rh", 0.07], ["Rh to 1 Al and 2 Rh; O to 1 Al and 1 Rh (×2); C to 1 Rh", 0.1], ["Rh to 2 Al and 2 Rh; O to 1 Al; O to 1 Al and 1 Rh", 0.1]], "structure_Å": "Rh1 0.00 0.00 1.78; C2 -3.46 2.21 3.29; H3 -2.95 3.17 3.13; H4 -4.48 2.25 2.89; H5 -3.53 2.05 4.38; C6 -2.66 1.07 2.72; O7 -1.40 1.16 2.80; C8 -3.33 -0.10 2.20; H9 -4.44 -0.04 2.12; C10 -2.93 -1.42 2.62; C11 -2.08 -1.69 3.82; H12 -1.89 -0.80 4.43; H13 -1.11 -2.10 3.50; H14 -2.57 -2.47 4.41; O15 -3.36 -2.45 2.00; C16 1.29 -1.49 1.95; O17 1.72 -1.94 2.96; Al(s) -1.23 -0.73 -0.12; Al(s) 1.28 1.08 -0.01; Rh(s) 1.30 -1.60 -0.04; Rh(s) -1.20 1.94 -0.18; Rh(s) -3.66 0.22 -0.07; Al(s) -3.68 -2.46 0.14"}, "run_times": ["a search for a fragment's poses with the learned potential PET-MAD (129 atoms): 998 s on 16 vCPUs (AMD EPYC).", "relaxations with a learned potential, and not DFT (129 atoms): 36 s on one shared H100.", "rev-vdW-DF2 relaxation of a slab, 5 runs (112 to 129 atoms): 67 to 1,353 s each on 16 vCPUs (AMD EPYC, Intel Xeon).", "rev-vdW-DF2 single point on a slab, with a search for lower electronic states, 4 runs (112 to 129 atoms): 44 to 496 s each on 16 vCPUs (AMD EPYC).", "r²SCAN+rVV10 single point on a slab, with a search for lower electronic states, 2 runs (112 to 129 atoms): 207 to 579 s each on 16 vCPUs (AMD EPYC, Intel Xeon).", "optB88-vdW single point on a slab, with a search for lower electronic states, 2 runs (112 to 129 atoms): 46 to 58 s each on 16 vCPUs (AMD EPYC).", "RPBE single point on a slab, with a search for lower electronic states, 2 runs (112 to 129 atoms): 34 to 45 s each on 16 vCPUs (AMD EPYC).", "rev-vdW-DF2 force constants of an adsorbate by finite differences in the DFT code, 3 runs (129 atoms): 773 to 2,600 s each on 16 vCPUs (AMD EPYC, Intel Xeon)."]}